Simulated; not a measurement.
{"material": "amorphous Sn₅₃Zn₂₂Si₁₅In₁₀ oxide", "family": "amorphous oxide semiconductors", "design": {"base": "Sn", "second": "In", "second_percent": 10, "third": "Zn", "third_percent": 22, "fourth": "Si", "fourth_percent": 15}, "nominal_atomic_percent": {"In": 3.66, "O": 63.37, "Si": 5.49, "Sn": 19.41, "Zn": 8.06}, "method": "The learned potential PET-MAD-S 1.6 cooled 6 melts of about 100 atoms (starting temperature 3400 to 3800 K) at 74 to 84 K/ps, with its pressure corrected to DFT's, to 45% of their starting temperature, and then to 300 K in a few ps. r²SCAN+rVV10 then relaxed each glass's atoms and volume at 0 K. Springs kept the hot anions from pairing. So fast a quench leaves more disorder than a real glass has, and the composition may really crystallise or unmix. VASP then calculated the cells in r²SCAN+rVV10 at one k-point, without spin. A cell counts as relaxed if no force is over 0.15 eV/Å. A learned potential proposes how the ions follow a strain or a field, and directions in which it slides are pinned. That can leave one cell's modulus a fifth too high. The moduli are Voigt's averages, an upper bound. Neighbours are counted within 1.32 times the cation's usual distance to its three nearest anions, and their means are over the cations. The mean bond length averages each kind of bond's median. The formation energy is from the elements' crystals and molecules, whose runs had their own cutoff and k-meshes, with no correction. The electrons' responses are plain r²SCAN's. ε∞ is from our DFT code, by perturbation theory on a 3×3×3 mesh, with the cells as VASP had relaxed them. The ions' part of κ is VASP's, with Born charges from a finite field at one k-point. The spectrum is VASP's, of independent electrons on a 3×3×3 mesh, with the empty bands raised by HSE06's shift. Tauc's line is fitted where α is 30,000 to 200,000 per cm, and no gap is given where it ends well below the cells' lowest transitions. The index is at 633 nm, from our DFT code's ε∞, with that spectrum's dispersion.", "check_against_measurements": {"summary": "Against measurements on dense films and bulk glasses of oxides and oxynitrides, this method's mean error, and its root-mean-square error in a change, were: density 1% low and 5% (45 cases); Young's modulus 18% low and 21% (29 cases); index 1% high and 3% (34 cases); dielectric constant κ 3% low and 37% (76 cases); Tauc gap 13% low and 23% (31 cases, and 1 with no value). Over amorphous materials of all sorts, they were 1% high and 2% for 50 bond lengths, and 1% high and 13% for 53 coordination numbers. No formation energy or thermal conductivity was compared. Those cases had ε∞ from VASP's finite field at one k-point, so the index and κ with our DFT code's ε∞ haven't been compared with measurements.", "properties": {"density": {"bar": "met", "least_change_taken_as_resolved": "12%"}, "Young's modulus": {"bar": "missed, with an error in a change of 21% (23% among films), against a bar of 11% and 64% for predicting no change", "least_change_taken_as_resolved": "26%"}, "refractive index": {"bar": "missed, with an error in a change of 4.1% among films, against a bar of 3.5% and 19% for predicting no change", "least_change_taken_as_resolved": "7%"}, "dielectric constant κ": {"bar": "missed, with an error in a change of 37% (45% among films), against a bar of 15% and 90% for predicting no change", "least_change_taken_as_resolved": "57%"}, "mean bond length": {"bar": "missed, with an error in a change of 2.7% among films, against a bar of 2% and 22% for predicting no change", "least_change_taken_as_resolved": "4%"}, "mean coordination number": {"bar": "missed, with an error in a change of 13% (15% among films), against a bar of 10% and 69% for predicting no change", "least_change_taken_as_resolved": "17%"}}}, "density_g_per_cm3": {"mean": 5.843, "standard_error": 0.075, "cells": 6}, "youngs_modulus_gpa": {"mean": 108.608, "standard_error": 7.082, "cells": 6}, "refractive_index": {"mean": 2.005, "standard_error": 0.012, "cells": 4}, "static_dielectric_constant": {"mean": 12.689, "standard_error": 0.412, "cells": 4}, "mean_coordination": {"mean": 5.265, "standard_error": 0.047, "cells": 6}, "mean_bond_length_angstrom": {"mean": 2.011, "standard_error": 0.005, "cells": 6}, "formation_energy_ev_per_atom": {"mean": -1.913, "standard_error": 0.008, "cells": 6}, "reuss_lower_bound_on_youngs_modulus_gpa": 98.065, "neighbours": {"In": {"O": {"number": 5.955, "median_distance_angstrom": 2.157}}, "O": {"In": {"number": 0.346, "median_distance_angstrom": 2.157}, "Si": {"number": 0.356, "median_distance_angstrom": 1.637}, "Sn": {"number": 1.755, "median_distance_angstrom": 2.056}, "Zn": {"number": 0.586, "median_distance_angstrom": 2.016}}, "Si": {"O": {"number": 4.091, "median_distance_angstrom": 1.637}}, "Sn": {"O": {"number": 5.733, "median_distance_angstrom": 2.056}}, "Zn": {"O": {"number": 4.625, "median_distance_angstrom": 2.016}}}, "notes_on_the_results": {"remarks": ["HSE06's highest filled and lowest empty levels at Γ, which may be a defect's, lie 2.66, 2.75, 2.70, 2.17 eV apart in the cells. It puts the six levels on each side of the gap 1.17 eV further apart, on average, than r²SCAN does.", "No Tauc gap is given, since the fitted line ends below the cells' lowest transitions.", "The cells' own indices are 2.014, 1.970, 2.015, 2.021, and those cells' mean density is 5.742 g/cm³."]}, "run_times": ["r²SCAN response to a field in our DFT code, 4 runs (98 to 101 atoms): 26 to 32 s each on one H100."]}